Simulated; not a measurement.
{"series": "Monolayers with Sc on the site of a cation beside O on the site of an anion", "what_changes": "the host", "about": "These values are gathered from the members' own records, and the series may have further members that aren't given here. A pair of members is compared in the methods that have both. The methods disagree on it if two put it in opposite orders, each by more than any stated margin, and it's otherwise too close to tell if one is within that margin. Signs are counted likewise. A percentage is null where the mean size is within the margin. Agreement between methods doesn't show that they're right.", "quantities": [{"quantity": "the neutral defect's formation energy, with every element from its own phase, in eV", "methods_and_checks": ["Plane-wave DFT, of single defects or pairs in free-standing monolayers, in cells of 72 to 252 sites at Γ, with no spin–orbit coupling. Each charge's lowest shape and spin was searched for, and charged cells are corrected to a lone defect. HSE06, r²SCAN+rVV10 and rev-vdW-DF2 are relaxed on their own lattices. The screened hybrid, whose exact exchange follows the sheet's screening, is a single point on HSE06's structure. X_Y is X on a site of Y, v a vacancy, ad an adatom and i an interstitial. The levels missed their lab check, by about 15% of the gap against 12 that were measured on substrates, and ordered those no better than chance. HSE06's type of doping was right in 24 of 26 cases. No formation energy was checked against a measurement."], "members": [{"member": "Sc_Mo–O_S in MoS₂", "HSE06": -0.91, "r²SCAN+rVV10": -1.59, "rev-vdW-DF2": -1.41}, {"member": "Sc_W–O_Se in WSe₂", "HSE06": -2.31, "r²SCAN+rVV10": -3.0, "rev-vdW-DF2": -2.85}, {"member": "Sc_Mo–O_Se in MoSe₂", "HSE06": -1.72, "r²SCAN+rVV10": -2.37, "rev-vdW-DF2": -2.22}, {"member": "Sc_Mo–O_Te in MoTe₂", "HSE06": -2.77, "r²SCAN+rVV10": -3.32, "rev-vdW-DF2": -3.09}], "agreement": {"margin": 0.1, "all methods": {"on_each_member's_sign": {"agree": 4, "disagree": 0}, "on_each_pair's_order": {"agree": 6, "disagree": 0}}, "r²SCAN+rVV10 against HSE06": {"on_each_member's_sign": {"agree": 4, "disagree": 0}, "on_each_pair's_order": {"agree": 6, "disagree": 0}, "mean_difference": -0.642, "mean_absolute_difference_as_percent_of_the_mean_size": 33.3, "mean_absolute_difference_in_changes_between_members_as_percent_of_their_mean_size": 7.3}, "rev-vdW-DF2 against HSE06": {"on_each_member's_sign": {"agree": 4, "disagree": 0}, "on_each_pair's_order": {"agree": 6, "disagree": 0}, "mean_difference": -0.465, "mean_absolute_difference_as_percent_of_the_mean_size": 24.1, "mean_absolute_difference_in_changes_between_members_as_percent_of_their_mean_size": 10.7}}}, {"quantity": "the (+1/0) level, in eV above the middle of each method's own gap", "methods_and_checks": ["Plane-wave DFT, of single defects or pairs in free-standing monolayers, in cells of 72 to 252 sites at Γ, with no spin–orbit coupling. Each charge's lowest shape and spin was searched for, and charged cells are corrected to a lone defect. HSE06, r²SCAN+rVV10 and rev-vdW-DF2 are relaxed on their own lattices. The screened hybrid, whose exact exchange follows the sheet's screening, is a single point on HSE06's structure. X_Y is X on a site of Y, v a vacancy, ad an adatom and i an interstitial. The levels missed their lab check, by about 15% of the gap against 12 that were measured on substrates, and ordered those no better than chance. HSE06's type of doping was right in 24 of 26 cases. No formation energy was checked against a measurement."], "members": [{"member": "Sc_Mo–O_S in MoS₂", "note": "HSE06's gap is 2.22 eV.", "HSE06": -1.13, "screened hybrid": -1.11, "r²SCAN+rVV10": -1.06, "rev-vdW-DF2": -1.04}, {"member": "Sc_W–O_Se in WSe₂", "note": "HSE06's gap is 2.08 eV.", "HSE06": -1.12, "screened hybrid": -1.09, "r²SCAN+rVV10": -1.0, "rev-vdW-DF2": -0.99}, {"member": "Sc_Mo–O_Se in MoSe₂", "note": "HSE06's gap is 1.98 eV. At the charge +1, r²SCAN+rVV10 has another shape or spin than HSE06, and rev-vdW-DF2 starts from that.", "HSE06": -1.06, "screened hybrid": -1.03, "r²SCAN+rVV10": -0.96, "rev-vdW-DF2": -0.93}, {"member": "Sc_Mo–O_Te in MoTe₂", "note": "HSE06's gap is 1.57 eV. At the charge +1, r²SCAN+rVV10 has another shape or spin than HSE06, and rev-vdW-DF2 starts from that.", "HSE06": -0.89, "screened hybrid": -0.84, "r²SCAN+rVV10": -0.79, "rev-vdW-DF2": -0.72}], "agreement": {"margin": 0.1, "all methods": {"on_each_member's_sign": {"agree": 4, "disagree": 0}, "on_each_pair's_order": {"agree": 3, "disagree": 0, "too_close_to_tell": 3}}, "screened hybrid against HSE06": {"on_each_member's_sign": {"agree": 4, "disagree": 0}, "on_each_pair's_order": {"agree": 3, "disagree": 0, "too_close_to_tell": 3}, "mean_difference": 0.0325, "mean_absolute_difference_as_percent_of_the_mean_size": 3.1, "mean_absolute_difference_in_changes_between_members_as_percent_of_their_mean_size": 11.5}, "r²SCAN+rVV10 against HSE06": {"on_each_member's_sign": {"agree": 4, "disagree": 0}, "on_each_pair's_order": {"agree": 3, "disagree": 0, "too_close_to_tell": 3}, "mean_difference": 0.0975, "mean_absolute_difference_as_percent_of_the_mean_size": 9.3, "mean_absolute_difference_in_changes_between_members_as_percent_of_their_mean_size": 19.2}, "rev-vdW-DF2 against HSE06": {"on_each_member's_sign": {"agree": 4, "disagree": 0}, "on_each_pair's_order": {"agree": 3, "disagree": 0, "too_close_to_tell": 3}, "mean_difference": 0.13, "mean_absolute_difference_as_percent_of_the_mean_size": 12.4, "mean_absolute_difference_in_changes_between_members_as_percent_of_their_mean_size": 30.8}}}, {"quantity": "the (0/-1) level, in eV above the middle of each method's own gap", "methods_and_checks": ["Plane-wave DFT, of single defects or pairs in free-standing monolayers, in cells of 72 to 252 sites at Γ, with no spin–orbit coupling. Each charge's lowest shape and spin was searched for, and charged cells are corrected to a lone defect. HSE06, r²SCAN+rVV10 and rev-vdW-DF2 are relaxed on their own lattices. The screened hybrid, whose exact exchange follows the sheet's screening, is a single point on HSE06's structure. X_Y is X on a site of Y, v a vacancy, ad an adatom and i an interstitial. The levels missed their lab check, by about 15% of the gap against 12 that were measured on substrates, and ordered those no better than chance. HSE06's type of doping was right in 24 of 26 cases. No formation energy was checked against a measurement."], "members": [{"member": "Sc_Mo–O_S in MoS₂", "note": "HSE06's gap is 2.22 eV.", "HSE06": -0.1, "screened hybrid": -0.11, "r²SCAN+rVV10": -0.15, "rev-vdW-DF2": -0.2}, {"member": "Sc_W–O_Se in WSe₂", "note": "HSE06's gap is 2.08 eV.", "HSE06": -0.17, "screened hybrid": -0.16, "r²SCAN+rVV10": -0.19, "rev-vdW-DF2": -0.23}, {"member": "Sc_Mo–O_Se in MoSe₂", "note": "HSE06's gap is 1.98 eV.", "HSE06": -0.09, "screened hybrid": -0.08, "r²SCAN+rVV10": -0.09, "rev-vdW-DF2": -0.18}, {"member": "Sc_Mo–O_Te in MoTe₂", "note": "HSE06's gap is 1.57 eV.", "HSE06": -0.05, "screened hybrid": -0.03, "r²SCAN+rVV10": -0.04, "rev-vdW-DF2": -0.1}], "agreement": {"margin": 0.1, "all methods": {"on_each_member's_sign": {"agree": 1, "disagree": 0, "too_close_to_tell": 3}, "on_each_pair's_order": {"agree": 1, "disagree": 0, "too_close_to_tell": 5}}, "screened hybrid against HSE06": {"on_each_member's_sign": {"agree": 1, "disagree": 0, "too_close_to_tell": 3}, "on_each_pair's_order": {"agree": 1, "disagree": 0, "too_close_to_tell": 5}, "mean_difference": 0.0075, "mean_absolute_difference_as_percent_of_the_mean_size": 12.2, "mean_absolute_difference_in_changes_between_members_as_percent_of_their_mean_size": null}, "r²SCAN+rVV10 against HSE06": {"on_each_member's_sign": {"agree": 1, "disagree": 0, "too_close_to_tell": 3}, "on_each_pair's_order": {"agree": 1, "disagree": 0, "too_close_to_tell": 5}, "mean_difference": -0.015, "mean_absolute_difference_as_percent_of_the_mean_size": 19.5, "mean_absolute_difference_in_changes_between_members_as_percent_of_their_mean_size": null}, "rev-vdW-DF2 against HSE06": {"on_each_member's_sign": {"agree": 1, "disagree": 0, "too_close_to_tell": 3}, "on_each_pair's_order": {"agree": 1, "disagree": 0, "too_close_to_tell": 5}, "mean_difference": -0.075, "mean_absolute_difference_as_percent_of_the_mean_size": 73.2, "mean_absolute_difference_in_changes_between_members_as_percent_of_their_mean_size": null}}}]}